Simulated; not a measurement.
{"formula": "InSn(BF4)F2", "space_group": "C2", "property": "surface energy and band edges", "of": {"face": "(1 3 -1)", "terminations": ["Sn, with F at 0.32 Å beneath it as cut", "F, with In at 0.08 Å beneath it as cut"]}, "method": {"name": "r²SCAN+rVV10 on a slab", "program": "dft"}, "notes": ["The cut breaks 1.9 Sn–F (2.43 Å) bonds per nm², for the two new faces together.", "The slab's two sides differ, so its energy and stress are their means, and any pair of numbers is in the order of the terminations.", "The slab is bare and stoichiometric. A learned potential (PET-OMat) chose its cut.", "The values leave out spin–orbit coupling.", "The remaining notes are on the crystal's structure and ground state.", "The gap of a halide in r²SCAN+rVV10 is typically 25 to 35% too narrow, by our tests."], "caution": "Some of these results are doubtful; see the notes after them.", "structure": {"cell": {"a": 6.733, "b": 13.036, "c": 5.359, "beta": 132.34}, "sites": [["In", "2a", 0, 0, 0], ["Sn", "2b", 0, 0.7475, 0.5], ["B", "2b", 0, 0.2587, 0.5], ["F", "4c", -0.0763, 0.3192, 0.2341], ["F", "4c", 0.2184, 0.6313, 0.8378], ["F", "4c", 0.2159, 0.195, 0.6059]], "relaxed_in": "r²SCAN+rVV10", "starting_structure": "a calculated one from the Alexandria database", "slab": {"atoms": 54, "thickness_A": 20.1, "surface_cell": {"a": 5.04, "b": 10.34, "gamma": 96.7}}}, "values": {"mean_surface_energy_J_per_m2": null, "ionisation_energy_eV": null, "electron_affinity_eV": null}, "ground_state": {"method": "r²SCAN+rVV10", "program": "dft", "energy_above_hull_meV_per_atom": 79, "magnetic_order": "none"}, "notes_on_the_results": {"notes": ["As cut, the slab has an electric field inside, from a polar cut or from charge that passes between its sides, and it wasn't relaxed. Another termination of this face needn't have one. Such a field tilts a slab's levels, and makes its energy depend on its thickness. So its figures are unreliable, and none is given as a value.", "The remaining notes are on the crystal's structure and ground state.", "The crystal's relaxation moved far from the starting structure."], "on_the_method": {"known_error": "None applies, since it gives no value."}}, "run_times": {"this_property": ["The learned potential PET-OMat, first guess at the structure, which DFT may not use (9 atoms): 10 s on 4 vCPUs (AMD EPYC).", "The learned potential PET-OMat, screening and relaxations of candidate slabs, 6 runs (at most 128 atoms): from 1.9 min (1 face) to 12 min (14 faces) on 16 vCPUs (AMD EPYC), summing to 26 min.", "r²SCAN+rVV10 single point, 19 runs: from 8 s (18 atoms, 32 k-points) to 11 min (108 atoms, 30 k-points, cell with vacuum) on 16 vCPUs, summing to 32 min.", "r²SCAN+rVV10 single point, 6 runs (9 atoms): from 10 s (64 k-points) to 15 s (72 k-points) on 4 vCPUs (Intel Xeon), summing to 72 s.", "r²SCAN+rVV10 relaxation in a fixed cell, 2 runs (8 k-points, cell with vacuum): 78 s (36 atoms, 12 steps) and 3.0 min (54 atoms, 11 steps) on 16 vCPUs (Intel Xeon).", "r²SCAN+rVV10 single point with band energies (54 atoms, 8 k-points, bands at 18 k-points, cell with vacuum): 98 s on 16 vCPUs (Intel Xeon).", "r²SCAN+rVV10 single point with band energies, 2 runs (9 atoms, bands at 1 k-point): 8 s (32 k-points) and 11 s (45 k-points) on 4 vCPUs (Intel Xeon).", "HSE06 single point with band energies (9 atoms, 32 k-points, bands at 2 k-points): 14 s on 16 vCPUs (Intel Xeon).", "Together these used 17 vCPU-hours.", "These runs were for 9 cuts of its faces together."]}}